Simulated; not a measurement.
{"formula": "BaPu2O4", "space_group": "Fd-3m", "property": "orbital make-up of the electronic states", "method": {"name": "r²SCAN+U (U = 1 eV on Pu), with Löwdin's projections of the states", "program": "dft", "known_error": "We haven't tested it with a U on an f shell, and without a U another choice of orbitals often changes a share by 10 to 60% of itself, and typically moves a centre by 0.1 eV, or by 0.3 for an early metal's d and 0.7 for a metal's p."}, "notes": ["The DFT code projects the states on free atoms' orbitals, made orthogonal by Löwdin's method, and our own script averages over energy, so counts and shares are approximate.", "A shell's centre is the mean energy of the middle 80% of its filled states, over all its element's atoms, and its marks are the means around their 10% and 90% points. Its count includes its share of the bonds, so a formally empty shell has one too.", "What a shell has below the lowest energy that is counted, as in the 2s bands of N, O and F, is left out, so its count can be short.", "Energies are from the valence-band top, and states are counted down to −12 eV, or −17 for Ba 5p. A shell may have gaps between its marks, so its centre is a mean and needn't be a level. Weight in a distant band can pull a mark far out, and the centre too.", "The U lowers the filled states of the shell that it acts on and raises the empty ones, so these figures depend on its size.", "In reality the 5f states of Pu are much changed by spin–orbit coupling and by correlation, which are left out, so their figures are only a rough guide.", "The shares of the highest filled and the lowest empty state are means over any states that are degenerate with them. Those within 0.3 eV can differ, since a flatter band nearby can outweigh that state.", "The empty d shell of Ba is projected on for the shares, and not for the counts.", "The d shells of Ba and Pu are wide enough to take in part of the neighbours' states, so their weight in the filled states can be too high.", "These states are calculated without spin–orbit coupling, which would split Ba 5p.", "The remaining notes are on the crystal's structure and ground state.", "With spin–orbit coupling a gap in r²SCAN+U is usually too narrow, so it needn't be nearer the real one than the gap without.", "r²SCAN+U can choose the wrong magnetic order, or give one to a crystal that really has none."], "caution": "Some of these results are doubtful; see the notes after them.", "values": {"filled_shells": {"Ba 5p": {"electrons_per_atom": 5.8, "centre_eV": -13.58, "lower_mark_eV": -13.7, "upper_mark_eV": -12.8}, "Pu 6d": {"electrons_per_atom": 1.2, "centre_eV": -4.75, "lower_mark_eV": -5.5, "upper_mark_eV": -3.2}, "Pu 5f": {"electrons_per_atom": 5.2, "centre_eV": -1.04, "lower_mark_eV": -3.1, "upper_mark_eV": -0.3}, "O 2p": {"electrons_per_atom": 4.9, "centre_eV": -4.32, "lower_mark_eV": -5.3, "upper_mark_eV": -3.5}}, "shares_within_0.3_eV_of_the_valence_band_top_percent": {"Pu 5f": 91, "O 2p": 4, "Pu 6d": 3, "the rest": 1}, "shares_within_0.3_eV_of_the_conduction_band_bottom_percent": {"Pu 6d": 9, "O 2p": 9, "Pu 5f": 3, "the rest": 79}, "shares_of_the_highest_filled_state_percent": {"Pu 5f": 85, "O 2p": 14, "the rest": 1}, "shares_of_the_lowest_empty_state_percent": {"Pu 6d": 9, "O 2p": 6, "the rest": 86}, "other_spins_edge_below_the_valence_band_top_eV": 3.3, "other_spins_edge_above_the_conduction_band_bottom_eV": 0.39, "top_and_bottom_have_opposite_spins": false}, "structure": {"origin_choice": 2, "cell": {"a": 10.278}, "sites": [["Ba", "8a", 0.125, 0.125, 0.125], ["Pu", "16d", 0.5, 0.5, 0.5], ["O", "32e", 0.2697, 0.2697, 0.2697]], "relaxed_in": "r²SCAN+U (U = 1 eV on Pu)", "starting_structure": "a calculated one from the Open Quantum Materials Database"}, "ground_state": {"method": "r²SCAN+U", "program": "dft", "energy_above_hull_meV_per_atom": 0, "magnetic_order": "ferromagnetic"}, "notes_on_the_results": {"notes": ["The highest energy at which Ba 5p holds most of the states is −13.37 eV, and the next band begins 7.15 eV above that.", "The rest of the states lies in shells that aren't named, such as most elements' outer s, or in no orbital, as between the atoms. At the conduction-band bottom it is so large that the named shells are a poor description. Most metals' empty p shells aren't projected on, so their neighbours' counts and shares take in part of that weight.", "The remaining notes are on the crystal's structure and ground state.", "The ground state's moments on plutonium are the spins alone, without the orbital moments that spin–orbit coupling brings. The real moments on plutonium, and their order, may be quite different, or they may vanish.", "The electrons with a U may settle in several states, and this is the lowest that a search found in this cell."]}, "run_times": {"this_property": ["r²SCAN+U single point with density of states, 2 runs (14 atoms, 5×5×5 k-mesh, 10×10×10 k-mesh for the density of states, spin-polarised): 35 to 51 s each on 16 vCPUs (Intel Xeon).", "Of these, the runs added for the analysis of the shells (methods run: r²SCAN+U) used 9.3 vCPU-minutes.", "Of these, the runs added for the analysis of the band edges (methods run: r²SCAN+U) used 14 vCPU-minutes.", "A calculation may also rest on runs that weren't added for it."]}}